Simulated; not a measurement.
{"formula": "MgIn2Se2S2", "space_group": "R-3m", "property": "infrared spectrum", "method": {"name": "r²SCAN+rVV10, from the harmonic vibrations at Γ and the Born charges, with the response to a field in r²SCAN", "program": "dft", "known_error": "In our tests of r²SCAN on 200 measured infrared and Raman lines of 41 crystals, half of the frequencies were within 1.6% and nine in ten within 7%, soft ones worst, but no intensity was compared with a measurement."}, "notes": ["By symmetry, the optical modes are 3A1g + 3Eg, seen in Raman spectra alone; and 3A2u + 3Eu, seen in infrared spectra alone.", "Only a few kinds of bond are examined in naming a mode's motion, so it may also stretch others.", "The lines are at their harmonic, transverse frequencies. Stability away from Γ wasn't calculated. Intensities are areas, averaged over directions and for a mole of the formula as it's written. A relative one has the largest as 100, and is null where symmetry forbids the line. Brackets give the direction of the field that is absorbed. Only the main shares of the kinetic energy are given.", "The remaining notes are on the crystal's structure and ground state.", "The gap in r²SCAN+rVV10 is typically 20 to 30% too narrow, by our tests."], "structure": {"cell": {"a": 3.986, "c": 38.939}, "sites": [["Mg", "3a", 0, 0, 0], ["In", "6c", 0, 0, 0.2397], ["Se", "6c", 0, 0, 0.1259], ["S", "6c", 0, 0, 0.3009]], "relaxed_in": "r²SCAN+rVV10", "starting_structure": "a calculated one, made by putting other elements into a structure from the Materials Project or the Crystallography Open Database and relaxing it with the learned potential PET-OMat"}, "values": {"infrared_active_lines": 6, "strongest_line_cm-1": 251, "its_intensity_km_per_mol": 820, "total_intensity_km_per_mol": 1929, "highest_polar_longitudinal_frequency_cm-1": 398, "lines": [{"frequency_cm-1": 27, "symmetry": "Eg", "relative_intensity": null, "raman_active": true, "kinetic_energy": "In 62%, Se 38%"}, {"frequency_cm-1": 43, "symmetry": "Eu (⊥ c)", "relative_intensity": 3, "raman_active": false, "kinetic_energy": "S 55%, Mg 27%"}, {"frequency_cm-1": 82, "symmetry": "A1g", "relative_intensity": null, "raman_active": true, "kinetic_energy": "In 47%, Se 46%"}, {"frequency_cm-1": 152, "symmetry": "Eg", "relative_intensity": null, "raman_active": true, "kinetic_energy": "S 98%"}, {"frequency_cm-1": 177, "symmetry": "Eu (⊥ c)", "relative_intensity": 66, "raman_active": false, "kinetic_energy": "Se 61%, In 39%"}, {"frequency_cm-1": 178, "symmetry": "Eg", "relative_intensity": null, "raman_active": true, "kinetic_energy": "Se 62%, In 37%"}, {"frequency_cm-1": 179, "symmetry": "A2u (∥ c)", "relative_intensity": 6, "raman_active": false, "kinetic_energy": "Se 63%"}, {"frequency_cm-1": 205, "symmetry": "A1g", "relative_intensity": null, "raman_active": true, "kinetic_energy": "Se 53%, In 38%"}, {"frequency_cm-1": 251, "symmetry": "Eu (⊥ c)", "relative_intensity": 100, "raman_active": false, "kinetic_energy": "Mg 68%, S 32%"}, {"frequency_cm-1": 268, "symmetry": "A2u (∥ c)", "relative_intensity": 1, "raman_active": false, "kinetic_energy": "Mg 71%, In 24%"}, {"frequency_cm-1": 366, "symmetry": "A2u (∥ c)", "relative_intensity": 60, "raman_active": false, "kinetic_energy": "S 77%", "motion": "stretches In–S"}, {"frequency_cm-1": 406, "symmetry": "A1g", "relative_intensity": null, "raman_active": true, "kinetic_energy": "S 85%", "motion": "stretches In–S"}]}, "ground_state": {"method": "r²SCAN+rVV10", "program": "dft", "energy_above_hull_meV_per_atom": 9, "magnetic_order": "none"}, "notes_on_the_results": {"notes": ["The Born charges, as means over directions and each element's atoms, are 2.27 for Mg, 2.64 for In, −1.91 for Se and −1.87 for S. A line's dipole needn't follow from the mean Born charges, since their principal values run from −2.36 to −1.01 for Se."]}, "run_times": {"this_property": ["r²SCAN+rVV10 finite-difference Γ-point phonons with their ground state (7 atoms, 100 k-points): 21 s on 16 vCPUs (AMD EPYC).", "r²SCAN DFPT permittivity and Born charges with their ground state (7 atoms, 100 k-points, further k-points of its own for the field's response): 38 s on 4 vCPUs (Intel Xeon 6975P-C).", "Together these used 8.1 vCPU-minutes."]}}